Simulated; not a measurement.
{"series": "Binding of F⁻, to give In(III) with n × fluoride, at a net charge of +3 − n", "what_changes": "the number of ligands, n", "about": "These values are gathered from the members' own records, and the series may have further members that aren't given here. A pair of members is compared in the methods that have both. The methods disagree on it if two put it in opposite orders, each by more than any stated margin, and it's otherwise too close to tell if one is within that margin. Signs are counted likewise. A percentage is null where the mean size is within the margin. Agreement between methods doesn't show that they're right.", "quantities": [{"quantity": "log₁₀ K of binding, with 12 outer waters", "methods_and_checks": ["Single points in def2-TZVPD and SMD water, with any CCSD(T) in a local approximation (DLPNO) and near its basis limit, on B3LYP-D4's structures and vibrations of the lowest forms that a learned potential proposed, at 25 °C. Any CCSD(T) has ωB97M-V's outer waters. All methods share their arrangements, which scatter by about 6 kJ/mol a solute, so small differences between members may be chance. Against 553 binding constants that were measured, or follow from measured constants, ωB97M-V's values with 12 outer waters were 2.5 powers of ten off on average (50% of their mean size), with a mean error of +1.8. The other methods' average misses were: PBE0-D3(BJ) 3.3, r²SCAN-D4 2.9, CCSD(T) 2.5 (on 131). Between like-charged cases that differ only in the ion or the ligand, the 2741 changes were off by 67% of their measured mean size, and 92% of the 1754 of a power of ten or more had the right sign. Within one oxidation state, the 2708 changes were off by 67% of their measured mean size, and 92% of the 1736 of a power of ten or more had the right sign. The check of ωB97M-V, whose marks were 2 powers of ten, 50% and 85%, was missed."], "members": [{"member": "n = 1", "note": "[In(H₂O)₆]³⁺ + F⁻ ⇌ [InF(H₂O)₅]²⁺ + H₂O.", "ωB97M-V": 5.2, "PBE0-D3(BJ)": 4.9, "r²SCAN-D4": 5.2, "CCSD(T)": 7.2}, {"member": "n = 2", "note": "[InF(H₂O)₅]²⁺ + F⁻ ⇌ [InF₂(H₂O)₄]⁺ + H₂O. Its record lists a doubt.", "ωB97M-V": 4.2, "PBE0-D3(BJ)": 4.1, "r²SCAN-D4": 4.3, "CCSD(T)": 6.1}, {"member": "n = 3", "note": "[InF₂(H₂O)₄]⁺ + F⁻ ⇌ [InF₃(H₂O)₃] + H₂O. Its record lists a doubt.", "ωB97M-V": 2.7, "PBE0-D3(BJ)": 1.3, "r²SCAN-D4": 2.2}, {"member": "n = 4", "note": "[InF₃(H₂O)₃] + F⁻ ⇌ [InF₄(H₂O)₂]⁻ + H₂O.", "ωB97M-V": -1.4, "PBE0-D3(BJ)": -1.8, "r²SCAN-D4": -2.2}, {"member": "n = 5", "note": "[InF₄(H₂O)₂]⁻ + F⁻ ⇌ [InF₅(H₂O)]²⁻ + H₂O.", "ωB97M-V": -0.3, "PBE0-D3(BJ)": -0.8, "r²SCAN-D4": -1.4, "CCSD(T)": 0.6}, {"member": "n = 6", "note": "[InF₅(H₂O)]²⁻ + F⁻ ⇌ [InF₆]³⁻ + H₂O.", "ωB97M-V": -2.4, "PBE0-D3(BJ)": -2.6, "r²SCAN-D4": -2.9}], "agreement": {"margin": 0.5, "all methods": {"on_each_member's_sign": {"agree": 5, "disagree": 1}, "on_each_pair's_order": {"agree": 15, "disagree": 0}}, "PBE0-D3(BJ) against ωB97M-V": {"on_each_member's_sign": {"agree": 5, "disagree": 0, "too_close_to_tell": 1}, "on_each_pair's_order": {"agree": 15, "disagree": 0}, "mean_difference": -0.483, "mean_absolute_difference_as_percent_of_the_mean_size": 17.9, "mean_absolute_difference_in_changes_between_members_as_percent_of_their_mean_size": 13.0}, "r²SCAN-D4 against ωB97M-V": {"on_each_member's_sign": {"agree": 5, "disagree": 0, "too_close_to_tell": 1}, "on_each_pair's_order": {"agree": 15, "disagree": 0}, "mean_difference": -0.467, "mean_absolute_difference_as_percent_of_the_mean_size": 18.5, "mean_absolute_difference_in_changes_between_members_as_percent_of_their_mean_size": 14.5}, "CCSD(T) against ωB97M-V": {"on_each_member's_sign": {"agree": 2, "disagree": 0, "too_close_to_tell": 1}, "on_each_pair's_order": {"agree": 3, "disagree": 0}, "mean_difference": 1.6, "mean_absolute_difference_as_percent_of_the_mean_size": 49.5, "mean_absolute_difference_in_changes_between_members_as_percent_of_their_mean_size": 20.0}}}, {"quantity": "log₁₀ K of binding, with no outer waters", "methods_and_checks": ["Single points in def2-TZVPD and SMD water, with any CCSD(T) in a local approximation (DLPNO) and near its basis limit, on B3LYP-D4's structures and vibrations of the lowest forms that a learned potential proposed, at 25 °C. Each species' form was chosen by ωB97M-V, allowing for outer waters, and so needn't be its lowest without them, or in another method. Against 553 binding constants that were measured, or follow from measured constants, ωB97M-V's values with no outer waters were 9.3 powers of ten off on average (185% of their mean size), with a mean error of +9.3. The other methods' average misses were: PBE0-D3(BJ) 10.0, r²SCAN-D4 10.1, LC-ωPBE-D3(BJ) 10.4, CCSD(T) 9.1 (on 188). Between like-charged cases that differ only in the ion or the ligand, the 2741 changes were off by 121% of their measured mean size, and 93% of the 1754 of a power of ten or more had the right sign. Within one oxidation state, the 2708 changes were off by 120% of their measured mean size, and 93% of the 1736 of a power of ten or more had the right sign. The check of ωB97M-V, whose marks were 2 powers of ten, 50% and 85%, was missed."], "members": [{"member": "n = 1", "note": "[In(H₂O)₆]³⁺ + F⁻ ⇌ [InF(H₂O)₅]²⁺ + H₂O.", "ωB97M-V": 21.0, "PBE0-D3(BJ)": 21.0, "r²SCAN-D4": 22.3, "LC-ωPBE-D3(BJ)": 20.3, "CCSD(T)": 23.0}, {"member": "n = 2", "note": "[InF(H₂O)₅]²⁺ + F⁻ ⇌ [InF₂(H₂O)₄]⁺ + H₂O. Its record lists a doubt.", "ωB97M-V": 18.2, "PBE0-D3(BJ)": 18.2, "r²SCAN-D4": 19.5, "LC-ωPBE-D3(BJ)": 17.4, "CCSD(T)": 20.1}, {"member": "n = 3", "note": "[InF₂(H₂O)₄]⁺ + F⁻ ⇌ [InF₃(H₂O)₄]. Its record lists a doubt.", "ωB97M-V": 13.4, "PBE0-D3(BJ)": 12.3, "r²SCAN-D4": 15.0, "LC-ωPBE-D3(BJ)": 11.3, "CCSD(T)": 14.2}, {"member": "n = 4", "note": "[InF₃(H₂O)₄] + F⁻ ⇌ [InF₄(H₂O)₂]⁻ + 2 H₂O.", "ωB97M-V": 17.3, "PBE0-D3(BJ)": 18.2, "r²SCAN-D4": 17.6, "LC-ωPBE-D3(BJ)": 18.3, "CCSD(T)": 19.3}, {"member": "n = 5", "note": "[InF₄(H₂O)₂]⁻ + F⁻ ⇌ [InF₅(H₂O)]²⁻ + H₂O.", "ωB97M-V": 10.6, "PBE0-D3(BJ)": 10.4, "r²SCAN-D4": 11.4, "LC-ωPBE-D3(BJ)": 10.1, "CCSD(T)": 11.5}, {"member": "n = 6", "note": "[InF₅(H₂O)]²⁻ + F⁻ ⇌ [InF₆]³⁻ + H₂O.", "ωB97M-V": 7.7, "PBE0-D3(BJ)": 7.4, "r²SCAN-D4": 8.4, "LC-ωPBE-D3(BJ)": 7.2}], "agreement": {"margin": 0.5, "all methods": {"on_each_member's_sign": {"agree": 6, "disagree": 0}, "on_each_pair's_order": {"agree": 14, "disagree": 1}}, "PBE0-D3(BJ) against ωB97M-V": {"on_each_member's_sign": {"agree": 6, "disagree": 0}, "on_each_pair's_order": {"agree": 14, "disagree": 0, "too_close_to_tell": 1}, "mean_difference": -0.117, "mean_absolute_difference_as_percent_of_the_mean_size": 2.8, "mean_absolute_difference_in_changes_between_members_as_percent_of_their_mean_size": 11.9}, "r²SCAN-D4 against ωB97M-V": {"on_each_member's_sign": {"agree": 6, "disagree": 0}, "on_each_pair's_order": {"agree": 15, "disagree": 0}, "mean_difference": 1.0, "mean_absolute_difference_as_percent_of_the_mean_size": 6.8, "mean_absolute_difference_in_changes_between_members_as_percent_of_their_mean_size": 9.4}, "LC-ωPBE-D3(BJ) against ωB97M-V": {"on_each_member's_sign": {"agree": 6, "disagree": 0}, "on_each_pair's_order": {"agree": 14, "disagree": 1}, "mean_difference": -0.6, "mean_absolute_difference_as_percent_of_the_mean_size": 6.3, "mean_absolute_difference_in_changes_between_members_as_percent_of_their_mean_size": 17.8}, "CCSD(T) against ωB97M-V": {"on_each_member's_sign": {"agree": 5, "disagree": 0}, "on_each_pair's_order": {"agree": 10, "disagree": 0}, "mean_difference": 1.52, "mean_absolute_difference_as_percent_of_the_mean_size": 9.4, "mean_absolute_difference_in_changes_between_members_as_percent_of_their_mean_size": 13.7}}}, {"quantity": "the product's shortest bond from the centre to that ligand, in Å", "methods_and_checks": ["B3LYP-D4 in C-PCM water, with no outer waters. Each species' form was chosen by ωB97M-V, allowing for outer waters, and so needn't be its lowest without them, or in another method."], "members": [{"member": "n = 1", "note": "In [InF(H₂O)₅]²⁺.", "B3LYP-D4": 2.023}, {"member": "n = 2", "note": "In [InF₂(H₂O)₄]⁺.", "B3LYP-D4": 2.031}, {"member": "n = 3", "note": "In [InF₃(H₂O)₄].", "B3LYP-D4": 2.045}, {"member": "n = 4", "note": "In [InF₄(H₂O)₂]⁻.", "B3LYP-D4": 2.068}, {"member": "n = 5", "note": "In [InF₅(H₂O)]²⁻.", "B3LYP-D4": 2.093}, {"member": "n = 6", "note": "In [InF₆]³⁻.", "B3LYP-D4": 2.121}]}]}